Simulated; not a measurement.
{"formula": "SrLaTiO4", "space_group": "Aem2", "property": "electric field gradients and quadrupole couplings", "method": {"name": "r²SCAN+U (U = 1.4 eV on Ti)", "program": "dft", "known_error": "In our tests on 74 crystals, none a known magnet or with a U, 83 quadrupole couplings lay typically 10% from the measured ones, but small ones can be far off, and in four salts with nearly degenerate d orbitals Fe's Mössbauer splittings were mostly 1.6 to 3 times too large."}, "notes": ["The gradients are for atoms at rest. Vzz is the tensor's principal value of largest size. A coupling is the size of eQVzz/h, for the isotope's tabulated quadrupole moment Q (Stone, IAEA, INDC(NDS)-0833, 2021). A site's number counts its element's sites in the structure's order.", "The gradients are those of the magnetic state, whose order, uneven filling of the orbitals or slight distortion can give a site a gradient or an asymmetry that the structure's symmetry forbids. Where it makes a site's atoms differ, the largest is given. An NQR line leaves out the hyperfine field of that order, which would split it.", "The remaining notes are on the crystal's structure and ground state.", "r²SCAN+U can choose the wrong magnetic order, or give one to a crystal that really has none.", "A U can give moments to a compound with one d electron that really has none, as it does the metal SrVO₃, and VO₂, whose ions really pair.", "With a U, an order of the d orbitals can distort a crystal far more than it really does."], "caution": "The crystal's structure or ground state is in some doubt; see the notes after the results.", "structure": {"cell": {"a": 5.548, "b": 5.655, "c": 12.525}, "sites": [["Sr", "4c", 0.2402, 0.25, 0], ["La", "4c", 0.2665, 0.25, 0.2854], ["Ti", "4c", 0.2514, 0.25, 0.64], ["O", "4a", 0, 0, 0.159], ["O", "4b", 0.5, 0, 0.1357], ["O", "4c", 0.225, 0.25, 0.4701], ["O", "4c", 0.2918, 0.25, 0.8093]], "relaxed_in": "r²SCAN+U (U = 1.4 eV on Ti)", "starting_structure": "a calculated one from the Alexandria database"}, "values": {"sites": {"Sr": {"Vzz_1e21_V_per_m2": -5.84, "asymmetry": 0.53, "isotope": "87Sr", "quadrupole_coupling_size_MHz": 43.1, "highest_NQR_line_MHz": 7.01}, "La": {"Vzz_1e21_V_per_m2": -14.9, "asymmetry": 0.56, "Vzz_axis": "at 26° to its shortest bond (to O)", "isotope": "139La", "quadrupole_coupling_size_MHz": 74.0, "highest_NQR_line_MHz": 15.3}, "Ti": {"Vzz_1e21_V_per_m2": -7.87, "asymmetry": 0.09, "isotope": "49Ti", "quadrupole_coupling_size_MHz": 47.0, "highest_NQR_line_MHz": 10.1}, "O1": {"Vzz_1e21_V_per_m2": -0.37, "asymmetry": 0.49, "isotope": "17O", "quadrupole_coupling_size_MHz": 0.231, "highest_NQR_line_MHz": 0.066}, "O2": {"Vzz_1e21_V_per_m2": -0.38, "asymmetry": 0.18, "isotope": "17O", "quadrupole_coupling_size_MHz": 0.235, "highest_NQR_line_MHz": 0.07}, "O3": {"Vzz_1e21_V_per_m2": 1.25, "asymmetry": 0.35, "isotope": "17O", "quadrupole_coupling_size_MHz": 0.776, "highest_NQR_line_MHz": 0.227}, "O4": {"Vzz_1e21_V_per_m2": 1.88, "asymmetry": 0.44, "isotope": "17O", "quadrupole_coupling_size_MHz": 1.16, "highest_NQR_line_MHz": 0.337}}}, "ground_state": {"method": "r²SCAN+U", "program": "dft", "energy_above_hull_meV_per_atom": 18, "magnetic_order": "ferromagnetic", "kind_of_order_is_decided_in_this_method": false}, "notes_on_the_results": {"notes": ["The remaining notes are on the crystal's structure and ground state.", "The crystal's relaxation began in space group I4mm with 7 atoms in the primitive cell, and didn't keep that symmetry.", "The lowest calculated mixture of competing phases rests on the fitted energy of Ti, with which that metal's compounds are usually off by 0.1 eV for each of its atoms, and seldom by over 0.3. Alloys and other metal-rich compounds of Ti are left out in r²SCAN+U, and one of them might lower the mixture.", "The magnetic order is undecided, since an order that lay near or below parallel spins in rougher runs has no final run on this structure.", "The electrons with a U may settle in several states, and this is the lowest that a search found in this cell."]}, "run_times": {"this_property": ["r²SCAN+U single point with electric field gradients (28 atoms, 288 k-points, spin-polarised): 1.9 min on 16 vCPUs (AMD EPYC)."]}}